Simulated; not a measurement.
{"formula": "Sr5La6Nb4O24", "space_group": "C2/c", "property": "electric field gradients and quadrupole couplings", "method": {"name": "r²SCAN", "program": "dft", "known_error": "In our tests on 74 crystals, 83 quadrupole couplings of various elements lay typically 10% from the measured ones, and within 25% four times in five, though small ones can be far off."}, "notes": ["The gradients are for atoms at rest. Vzz is the tensor's principal value of largest size. A coupling is the size of eQVzz/h, for the isotope's tabulated quadrupole moment Q (Stone, IAEA, INDC(NDS)-0833, 2021). A site's number counts its element's sites in the structure's order.", "The remaining notes are on the crystal's structure and ground state.", "In a wide-gap oxide of Ti, V, Nb, Ta, Mo or W, the gap in r²SCAN is typically 0 to 15% below the measured edge of absorption, by our tests."], "caution": "Some of these results are doubtful; see the notes after them.", "values": {"sites": {"Sr1": {"Vzz_1e21_V_per_m2": -3.25, "asymmetry": 0.59, "isotope": "87Sr", "quadrupole_coupling_size_MHz": 24.0, "highest_NQR_line_MHz": 3.88}, "Sr2": {"Vzz_1e21_V_per_m2": 2.77, "asymmetry": 0.38, "isotope": "87Sr", "quadrupole_coupling_size_MHz": 20.4, "highest_NQR_line_MHz": 3.36}, "Sr3": {"Vzz_1e21_V_per_m2": 11.6, "asymmetry": 0.17, "isotope": "87Sr", "quadrupole_coupling_size_MHz": 85.8, "highest_NQR_line_MHz": 14.3}, "Sr4": {"Vzz_1e21_V_per_m2": -6.71, "asymmetry": 0.71, "isotope": "87Sr", "quadrupole_coupling_size_MHz": 49.5, "highest_NQR_line_MHz": 7.9}, "La1": {"Vzz_1e21_V_per_m2": -12.7, "asymmetry": 1.0, "isotope": "139La", "quadrupole_coupling_size_MHz": 63.3, "highest_NQR_line_MHz": 12.1}, "La2": {"Vzz_1e21_V_per_m2": 14.8, "asymmetry": 0.92, "isotope": "139La", "quadrupole_coupling_size_MHz": 73.6, "highest_NQR_line_MHz": 14.3}, "La3": {"Vzz_1e21_V_per_m2": -15.4, "asymmetry": 0.76, "isotope": "139La", "quadrupole_coupling_size_MHz": 76.7, "highest_NQR_line_MHz": 15.4}, "Nb1": {"Vzz_1e21_V_per_m2": 9.35, "asymmetry": 0.74, "Vzz_axis": "at 76° to its shortest bond (to O)", "isotope": "93Nb", "quadrupole_coupling_size_MHz": 72.4, "highest_NQR_line_MHz": 11.5}, "Nb2": {"Vzz_1e21_V_per_m2": 6.7, "asymmetry": 0.5, "Vzz_axis": "at 74° to its shortest bond (to O)", "isotope": "93Nb", "quadrupole_coupling_size_MHz": 51.8, "highest_NQR_line_MHz": 8.46}, "Nb3": {"Vzz_1e21_V_per_m2": 6.79, "asymmetry": 0.16, "Vzz_axis": "at 81° to its shortest bond (to O)", "isotope": "93Nb", "quadrupole_coupling_size_MHz": 52.5, "highest_NQR_line_MHz": 8.73}, "Nb4": {"Vzz_1e21_V_per_m2": -12.6, "asymmetry": 0.95, "Vzz_axis": "towards a neighbouring O", "isotope": "93Nb", "quadrupole_coupling_size_MHz": 97.7, "highest_NQR_line_MHz": 15.0}, "O1": {"Vzz_1e21_V_per_m2": 1.13, "asymmetry": 0.29, "isotope": "17O", "quadrupole_coupling_size_MHz": 0.702, "highest_NQR_line_MHz": 0.207}, "O2": {"Vzz_1e21_V_per_m2": -0.91, "asymmetry": 0.77, "isotope": "17O", "quadrupole_coupling_size_MHz": 0.561, "highest_NQR_line_MHz": 0.154}, "O3": {"Vzz_1e21_V_per_m2": -1.25, "asymmetry": 0.19, "isotope": "17O", "quadrupole_coupling_size_MHz": 0.772, "highest_NQR_line_MHz": 0.23}, "O4": {"Vzz_1e21_V_per_m2": 2.48, "asymmetry": 0.77, "isotope": "17O", "quadrupole_coupling_size_MHz": 1.54, "highest_NQR_line_MHz": 0.422}, "O5": {"Vzz_1e21_V_per_m2": -1.5, "asymmetry": 0.53, "isotope": "17O", "quadrupole_coupling_size_MHz": 0.927, "highest_NQR_line_MHz": 0.265}, "O6": {"Vzz_1e21_V_per_m2": -1.24, "asymmetry": 0.81, "isotope": "17O", "quadrupole_coupling_size_MHz": 0.766, "highest_NQR_line_MHz": 0.209}, "O7": {"Vzz_1e21_V_per_m2": -0.71, "asymmetry": 0.17, "isotope": "17O", "quadrupole_coupling_size_MHz": 0.438, "highest_NQR_line_MHz": 0.131}, "O8": {"Vzz_1e21_V_per_m2": 2.04, "asymmetry": 0.53, "isotope": "17O", "quadrupole_coupling_size_MHz": 1.27, "highest_NQR_line_MHz": 0.362}, "O9": {"Vzz_1e21_V_per_m2": 2.0, "asymmetry": 0.45, "isotope": "17O", "quadrupole_coupling_size_MHz": 1.24, "highest_NQR_line_MHz": 0.358}, "O10": {"Vzz_1e21_V_per_m2": 1.49, "asymmetry": 0.39, "isotope": "17O", "quadrupole_coupling_size_MHz": 0.922, "highest_NQR_line_MHz": 0.269}, "O11": {"Vzz_1e21_V_per_m2": -3.45, "asymmetry": 0.86, "isotope": "17O", "quadrupole_coupling_size_MHz": 2.14, "highest_NQR_line_MHz": 0.578}, "O12": {"Vzz_1e21_V_per_m2": 1.05, "asymmetry": 0.2, "isotope": "17O", "quadrupole_coupling_size_MHz": 0.649, "highest_NQR_line_MHz": 0.193}}}, "structure": {"cell": {"a": 16.427, "b": 16.563, "c": 11.618, "beta": 134.78}, "sites": [["Sr", "4e", 0, 0.1131, 0.25], ["Sr", "4e", 0, 0.6353, 0.25], ["Sr", "4e", 0, 0.8555, 0.25], ["Sr", "8f", 0.2331, 0.1148, 0.7775], ["La", "8f", 0.0242, 0.2843, 0.4815], ["La", "8f", 0.2033, 0.1337, 0.1864], ["La", "8f", 0.2072, 0.4668, 0.4334], ["Nb", "4a", 0, 0, 0], ["Nb", "4b", 0, 0.5, 0], ["Nb", "4c", 0.25, 0.25, 0], ["Nb", "4d", 0.25, 0.25, 0.5], ["O", "8f", 0.0051, 0.1175, 0.5414], ["O", "8f", 0.0802, 0.4092, 0.1621], ["O", "8f", 0.1014, 0.4716, 0.9679], ["O", "8f", 0.1136, 0.4256, 0.6823], ["O", "8f", 0.1197, 0.2232, 0.2617], ["O", "8f", 0.1245, 0.0267, 0.2418], ["O", "8f", 0.1299, 0.2676, 1.0046], ["O", "8f", 0.1288, 0.0085, 0.5194], ["O", "8f", 0.1343, 0.2572, 0.7612], ["O", "8f", 0.1724, 0.3427, 0.506], ["O", "8f", 0.1736, 0.1785, 0.5333], ["O", "8f", 0.2186, 0.1322, 0.9816]], "relaxed_in": "r²SCAN", "starting_structure": "a calculated one from the Materials Project"}, "ground_state": {"method": "r²SCAN", "program": "dft", "energy_above_hull_meV_per_atom": 3, "magnetic_order": "none"}, "notes_on_the_results": {"notes": ["By Löwdin's projections, Nb1's d orbitals hold 3.10 electrons, and dxy + dx²−y² − (dxz + dyz)/2 − dz² is +0.07, with z along the axis of Vzz; Nb3's d orbitals hold 3.12 electrons, and dxy + dx²−y² − (dxz + dyz)/2 − dz² is +0.05, with z along the axis of Vzz; Nb4's d orbitals hold 3.04 electrons, and dxy + dx²−y² − (dxz + dyz)/2 − dz² is −0.09, with z along the axis of Vzz. These counts move charge from anions to cations, so they compare only between sites with like neighbours, and to about 0.03 electron. A positive imbalance makes Vzz more positive, but uneven p orbitals, which aren't counted, often outweigh it.", "Where the asymmetry is near 1, Vzz's sign and axis say little."]}, "run_times": {"this_property": ["r²SCAN single point with electric field gradients (78 atoms, 48 k-points): 39 s on 16 vCPUs (AMD EPYC).", "r²SCAN single point (78 atoms, 48 k-points): 3.1 min on 16 vCPUs (Intel Xeon).", "Together these used 59 vCPU-minutes."]}}